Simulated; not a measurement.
{"formula": "CeAlSi2", "space_group": "P-3m1", "property": "relaxed structure and formation energy", "method": {"name": "r²SCAN", "program": "dft", "known_error": "On alloys and other crystals with few anions or none in our tests, it missed measured formation enthalpies by 0.05 eV per atom and volumes by 1.5% on average."}, "notes": ["A learned potential took the relaxation's first steps, and DFT finished it. No distortion of lower symmetry was looked for, except any that an order of spins or orbitals brings, so the crystal may be unstable against one.", "The hull is built from a list of measured and predicted phases of these elements, in the same method. Most of those were relaxed by a learned potential and then loosely by DFT, which in a few left the potential's cell as it was.", "The states at the Fermi level are averaged over about 0.1 eV.", "A label such as Si1 counts that element's sites, in the structure's order.", "The formation energy is relative to fcc Ce, fcc Al and diamond Si.", "r²SCAN leaves the 4f electron of trivalent Ce at the Fermi level, which can make an insulator a metal. A partly filled 4f shell has several states in r²SCAN, and a calculation can end in one that is up to 0.1 eV per atom above the lowest.", "r²SCAN can give a metal moments that are too large, or that the real one lacks, and can choose the wrong order.", "The moment on Ce is the spin alone, without the orbital moment, which opposes the spin and is usually larger."], "caution": "Some of these results are doubtful; see the notes after them.", "values": {"formation_energy_eV_per_atom": -0.53, "energy_above_hull_meV_per_atom": 0, "cohesive_energy_eV_per_atom": 4.75, "band_gap_eV": 0.0, "states_at_fermi_level_per_eV_per_atom": 0.38, "unenhanced_sommerfeld_coefficient_mJ_per_K2_per_mol_of_atoms": 0.9, "density_g_per_cm3": 4.45, "volume_Å3_per_atom": 20.84, "magnetic_order": "antiferromagnetic", "kind_of_order_is_decided_in_this_method": false, "net_moment_μB_per_formula_unit": 0.0, "dimensions_of_bonding": 3, "is_polar": false, "nearest_neighbours_Å": {"Si–Si": 2.4, "Al–Si": 2.49, "Ce–Si": 3.09}, "neighbours": {"Ce": "9 Si (6 at 3.09 and 3 at 3.19 Å) and 3 Al at 3.56 Å", "Al": "4 Si (3 at 2.49 and 1 at 2.56 Å), 3 Al at 3.03 Å and 3 Ce at 3.56 Å", "Si1": "3 Si at 2.40 Å and 6 Ce (3 at 3.09 and 3 at 3.19 Å)", "Si2": "4 Al (3 at 2.49 and 1 at 2.56 Å) and 3 Ce at 3.09 Å"}, "lowest_mixture_of_other_formulas": [{"formula": "Ce3Al4Si6", "space_group": "P-3m1", "share_of_atoms": 0.812, "formation_energy_eV_per_atom": -0.489, "structure_is_from": "the Materials Project"}, {"formula": "CeSi2", "space_group": "I4_1/amd", "share_of_atoms": 0.188, "formation_energy_eV_per_atom": -0.676, "structure_is_from": "the Materials Project"}], "energy_above_that_mixture_meV_per_atom": -6}, "structure": {"cell": {"a": 4.146, "c": 11.201}, "sites": [["Ce", "2c", 0, 0, 0.1811], ["Al", "2d", "1/3", "2/3", 0.4169], ["Si", "2d", "1/3", "2/3", 0.0065], ["Si", "2d", "1/3", "2/3", 0.6451]], "relaxed_in": "r²SCAN", "before_relaxation": {"source": "a calculated one from the Materials Project", "space_group": "P-3m1", "cell": {"a": 4.144, "c": 10.914}, "sites": [["Ce", "2c", 0, 0, 0.1789], ["Al", "2d", "1/3", "2/3", 0.4141], ["Si", "2d", "1/3", "2/3", 0.0031], ["Si", "2d", "1/3", "2/3", 0.6491]]}}, "notes_on_the_results": {"notes": ["Another structure of this formula, one built by analogy with a form of CeMgSi₂, in space group I4_1/amd, lies 14 meV per atom above the crystal.", "The relaxed crystal is itself among the listed phases, one from the Materials Project, and the Materials Project or the COD lists a sample in its space group.", "The magnetic order is undecided, since the lowest states are too close to rank with confidence.", "A distortion to a lower symmetry strains the crystal by up to 0.3% and shifts atoms by up to 0.01 Å, which is averaged out in the structure that is given."]}, "run_times": {"relaxation_and_ground_state": ["r²SCAN single point, 4 runs (8 atoms): from 17 s (72 k-points, spin-polarised) to 1.8 min (400 k-points, spin-polarised, light settings) on 4 vCPUs, summing to 3.1 min.", "r²SCAN single point, 14 runs (spin-polarised): from 14 s (16 atoms, 200 k-points, light settings) to 5.2 min (16 atoms, 270 k-points) on 16 vCPUs (AMD EPYC), summing to 22 min.", "r²SCAN relaxation, 3 runs (spin-polarised): from 32 s (8 atoms, 243 k-points, 6 steps) to 8.1 min (16 atoms, 270 k-points, 4 steps) on 16 vCPUs (AMD EPYC), summing to 10 min.", "r²SCAN single point with band energies (8 atoms, 576 k-points, bands at 365 k-points, spin-polarised): 2.6 min on 16 vCPUs (AMD EPYC).", "Together these used 9.6 vCPU-hours."]}}